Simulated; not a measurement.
{"material": "amorphous SiO₂/largely crystalline HfO₂ with an oxide layer of 50% Ce and 50% Ga", "family": "dipole layers between amorphous silica and largely crystalline hafnia", "design": {"dopant": "Ce", "codopant": "Ga", "share": 50}, "added_cations_1e14_per_cm2": {"Ce": 3.63, "Ga": 3.63}, "method": "Learned potentials made this structure. NEP89 quenched the two films, and PET-MAD relaxed them, and then, with every mass set to 25 u, melted the middle of the stack at 5000 K, held it at 3200 K for 4.5 ps, cooled it to 1400 K in 9 ps and then to 100 K, and relaxed it. r²SCAN at 500 eV (PAW, Γ point, dipole correction) then relaxed it for up to 12 steps, towards 0.12 eV/Å. Atoms tagged 0 stayed where the potentials put them, and those tagged 2 moved as one body. The undoped stacks' and crystalline oxides' values were calculated beforehand in the DFT code, with the same PAW files. A threshold shift is the vacuum step of a blank, which is the same stack with a layer of HfO₂, less this stack's.", "check_against_measurements": "This method missed its check: for six elements, differences between mean shifts were 0.32 V off, where 0.25 was allowed and predicting no change gives 0.44. That supports a large change's direction, and not its size. The other quantities are unchecked. No measured shift was compared for Ce. No measured shift was compared for Ga.", "limits": "There is no silicon channel, gate metal or fixed charge, and the layer was put at the interface by hand. The potentials have no explicit long-range electrostatics. PET-MAD's energies favour large dipoles more than r²SCAN's do, so it probably exaggerates differences between layers. The slab's free faces can set its gap. The melt's height is fixed by an assumed volume for each oxide, which the added thickness mostly repeats.", "note": "This is one small glass. Its step scatters from glass to glass by 0.6 to 1.2 V, depending on the layer, so only the mean of many is a prediction. A state's shares are as the DFT code divides it among the atoms, and another division would give other shares.", "zero_of_the_shifts": "The blank only adds HfO₂ to HfO₂, which should shift nothing, yet its vacuum step lies 0.26 ± 0.05 V from that of the stack with no layer, for an unknown cause. So the zero of these shifts is unsure by about that much, and those from the blank were mostly more negative than the measured ones. This layer's mean shift is negative from the blank and positive from the stack with no layer, so the calculation doesn't show which way it moves a threshold.", "threshold_shift_of_all_cells_V": {"mean": -0.253, "standard_error": 0.059, "cells": 126, "mean_from_the_stack_with_no_layer": 0.024}, "r2SCAN": {"vacuum_step_hafnia_less_silica_eV": -0.9, "slab_gap_eV": 0.905, "highest_filled_state_shares": {"O": 0.93, "Si": 0.0, "Hf": 0.06, "Ga": 0.0, "Ce": 0.0}, "lowest_empty_state_shares": {"O": 0.04, "Si": 0.0, "Hf": 0.0, "Ga": 0.0, "Ce": 0.96}, "threshold_shift_V": -0.39, "largest_force_left_eV_per_angstrom": 0.068, "dopants": {"Ce": {"effective_coordination_number": 4.98, "oxygen_bond_angstrom": 2.234, "share_of_its_oxygens_on_Si": 0.45, "share_of_its_oxygens_on_Hf": 0.5}, "Ga": {"effective_coordination_number": 3.97, "oxygen_bond_angstrom": 1.873, "share_of_its_oxygens_on_Si": 0.07, "share_of_its_oxygens_on_Hf": 0.87}}, "Si_O_Si_bridges": 45, "oxygens_on_one_Si": 7, "O_O_bonds": 0}, "structure_from_the_learned_potentials": {"cell_angstrom": [10.5, 10.5, 29.0], "elements": "O O O Si O Si Si Si Si O O O Si O O Si O O Si O Si O O Si O Si O Si O Si O O O O O Si O O Si O Si O O O O O O Si O O O O O O O Si O Si Si Si Si O Si O O O O O Si O O O O Hf O Hf Hf O O O O O O O O O Hf Hf O O O Hf O Hf O O O O Hf O Hf O O O Hf O Hf Hf O O O O Hf Hf Hf O Hf Hf O Hf O O O Hf Hf Hf O O O Hf O Hf O O O O O O O O Hf O O O Ga O O O O Ga Ga O Ce Ce O O O Ce O O Ga O O O O Ce", "tags": "1010011110010111110000110000100011111101010100100001000111101011010101002212212212222111212111222221221121112122122111121111221212211121211112221111111111111111111111", "positions_angstrom": [[2.836, 5.294, 10.28], [8.64, 5.703, 7.53], [2.194, 9.759, 9.077], [5.654, 4.928, 6.72], [6.681, 10.021, 8.83], [5.885, 0.888, 9.081], [1.832, 1.835, 14.248], [3.367, 6.707, 10.922], [1.609, 4.81, 9.267], [6.353, 4.644, 8.167], [8.553, 8.902, 7.412], [1.5, 2.093, 12.623], [1.719, 0.686, 8.511], [7.721, 0.629, 12.062], [9.453, 6.615, 11.832], [9.126, 0.246, 11.175], [4.551, 0.38, 9.871], [0.252, 0.013, 11.647], [2.967, 1.622, 5.942], [2.766, 3.223, 5.631], [8.082, 9.222, 8.909], [2.188, 3.916, 8.0], [8.112, 7.829, 9.717], [1.549, 1.006, 11.436], [8.873, 7.211, 5.383], [7.969, 4.474, 8.377], [9.904, 9.843, 5.371], [2.728, 4.519, 6.585], [9.435, 1.955, 10.947], [0.227, 0.651, 5.912], [0.451, 7.987, 6.752], [4.494, 1.259, 5.449], [0.53, 2.508, 15.01], [9.056, 10.294, 9.626], [8.464, 4.318, 9.906], [2.815, 8.329, 9.342], [1.57, 1.529, 9.897], [6.833, 7.188, 11.816], [8.563, 2.838, 5.989], [2.819, 0.037, 11.762], [8.208, 5.837, 5.959], [6.588, 1.941, 10.102], [2.876, 1.287, 7.536], [5.163, 1.276, 12.236], [8.455, 3.114, 7.603], [5.592, 3.574, 5.855], [3.417, 9.177, 17.854], [9.53, 8.482, 6.198], [0.432, 0.506, 7.528], [6.58, 5.996, 5.912], [1.726, 0.815, 5.25], [2.052, 7.721, 10.708], [4.114, 5.325, 6.846], [0.811, 6.047, 8.539], [7.326, 1.817, 5.574], [8.315, 7.616, 11.32], [5.085, 9.206, 11.958], [4.402, 0.063, 11.469], [5.523, 7.758, 12.58], [1.43, 6.865, 7.287], [6.61, 1.837, 11.728], [1.761, 5.754, 6.136], [9.633, 3.56, 10.778], [0.538, 3.964, 10.09], [8.563, 4.352, 5.303], [4.24, 6.719, 12.298], [5.712, 1.647, 7.687], [4.243, 7.674, 9.866], [5.797, 2.002, 6.116], [8.857, 9.072, 11.885], [2.737, 7.598, 7.917], [9.898, 2.016, 5.608], [8.164, 3.096, 21.937], [9.638, 10.095, 23.321], [8.905, 4.094, 14.888], [9.64, 3.096, 23.321], [1.801, 8.345, 22.218], [6.962, 8.095, 20.129], [0.434, 4.844, 23.689], [2.914, 6.595, 21.934], [8.954, 3.433, 17.837], [5.635, 6.597, 21.74], [8.493, 1.347, 23.75], [3.242, 4.846, 23.748], [8.162, 6.599, 21.938], [0.936, 6.505, 17.741], [2.105, 9.816, 16.388], [9.919, 7.128, 16.379], [0.433, 8.346, 23.692], [3.298, 2.416, 14.554], [5.634, 10.096, 21.74], [3.248, 10.069, 19.663], [3.642, 6.157, 18.886], [5.182, 7.006, 19.705], [0.388, 3.095, 21.733], [5.682, 1.345, 23.697], [2.916, 3.096, 21.933], [8.494, 8.348, 23.75], [4.388, 3.094, 23.324], [3.287, 0.94, 16.708], [7.051, 1.347, 22.225], [3.241, 1.346, 23.747], [1.681, 0.919, 20.082], [3.071, 5.474, 15.924], [7.053, 4.846, 22.224], [9.235, 7.314, 14.382], [5.301, 2.824, 19.475], [7.808, 8.312, 18.366], [0.385, 10.094, 21.734], [9.602, 5.082, 19.791], [0.386, 6.596, 21.735], [8.494, 4.848, 23.749], [10.011, 5.624, 13.547], [7.049, 8.347, 22.227], [1.803, 4.844, 22.218], [8.461, 10.219, 18.558], [0.577, 6.746, 19.647], [10.481, 10.146, 19.576], [7.231, 1.358, 14.99], [4.385, 10.095, 23.324], [6.306, 2.327, 17.714], [1.632, 4.825, 20.037], [9.752, 1.617, 19.628], [8.038, 1.615, 18.475], [1.802, 1.346, 22.218], [9.638, 6.596, 23.321], [5.882, 7.65, 17.803], [5.683, 4.845, 23.694], [1.714, 0.2, 14.509], [4.386, 6.594, 23.324], [5.637, 3.095, 21.74], [2.689, 4.912, 17.743], [0.265, 5.481, 15.524], [4.398, 1.141, 19.68], [3.24, 8.346, 23.746], [4.211, 8.498, 20.343], [0.433, 1.346, 23.689], [7.02, 1.733, 20.091], [8.407, 6.389, 17.628], [1.026, 3.592, 17.687], [0.188, 3.416, 19.54], [2.913, 10.096, 21.934], [8.162, 10.097, 21.937], [5.681, 8.346, 23.699], [2.346, 6.82, 15.012], [9.736, 4.017, 12.335], [7.104, 3.074, 12.574], [1.544, 8.537, 20.09], [5.731, 10.032, 16.131], [4.757, 8.557, 16.675], [8.1, 4.95, 18.705], [3.415, 8.304, 15.423], [8.756, 2.303, 13.822], [0.246, 8.894, 13.429], [8.501, 8.683, 16.44], [5.978, 8.02, 14.096], [0.775, 10.132, 17.789], [4.874, 1.841, 15.999], [0.9, 8.28, 15.582], [9.644, 8.127, 19.32], [10.331, 3.788, 16.236], [6.57, 4.814, 19.717], [4.035, 3.485, 18.038], [9.438, 10.354, 14.177], [1.318, 6.673, 13.454], [7.418, 9.573, 14.779]]}, "structure_after_r2SCAN": {"cell_angstrom": [10.5, 10.5, 29.0], "elements": "O O O Si O Si Si Si Si O O O Si O O Si O O Si O Si O O Si O Si O Si O Si O O O O O Si O O Si O Si O O O O O O Si O O O O O O O Si O Si Si Si Si O Si O O O O O Si O O O O Hf O Hf Hf O O O O O O O O O Hf Hf O O O Hf O Hf O O O O Hf O Hf O O O Hf O Hf Hf O O O O Hf Hf Hf O Hf Hf O Hf O O O Hf Hf Hf O O O Hf O Hf O O O O O O O O Hf O O O Ga O O O O Ga Ga O Ce Ce O O O Ce O O Ga O O O O Ce", "tags": "1010011110010111110000110000100011111101010100100001000111101011010101002212212212222111212111222221221121112122122111121111221212211121211112221111111111111111111111", "positions_angstrom": [[2.842, 5.309, 10.291], [8.64, 5.703, 7.53], [2.206, 9.771, 9.087], [5.654, 4.928, 6.72], [6.681, 10.021, 8.83], [5.874, 0.884, 9.074], [1.682, 2.032, 14.214], [3.349, 6.737, 10.93], [1.619, 4.818, 9.269], [6.353, 4.644, 8.167], [8.553, 8.902, 7.412], [1.381, 2.228, 12.58], [1.719, 0.686, 8.511], [7.659, 0.74, 12.051], [9.329, 6.698, 11.881], [9.067, 0.329, 11.17], [4.532, 0.401, 9.866], [0.182, 0.096, 11.68], [2.967, 1.622, 5.942], [2.766, 3.223, 5.631], [8.082, 9.222, 8.909], [2.188, 3.916, 8.0], [8.06, 7.854, 9.752], [1.472, 1.092, 11.436], [8.873, 7.211, 5.383], [7.969, 4.474, 8.377], [9.904, 9.843, 5.371], [2.728, 4.519, 6.585], [9.395, 2.031, 10.95], [0.227, 0.651, 5.912], [0.451, 7.987, 6.752], [4.494, 1.259, 5.449], [0.403, 2.75, 14.973], [9.033, 10.326, 9.63], [8.46, 4.362, 9.906], [2.803, 8.33, 9.339], [1.51, 1.545, 9.877], [6.74, 7.341, 11.911], [8.563, 2.838, 5.989], [2.762, 0.17, 11.784], [8.208, 5.837, 5.959], [6.559, 1.98, 10.061], [2.876, 1.287, 7.536], [5.113, 1.392, 12.208], [8.455, 3.114, 7.603], [5.592, 3.574, 5.855], [3.218, 9.516, 17.851], [9.53, 8.482, 6.198], [0.432, 0.506, 7.528], [6.58, 5.996, 5.912], [1.726, 0.815, 5.25], [2.024, 7.722, 10.688], [4.114, 5.325, 6.846], [0.811, 6.047, 8.539], [7.326, 1.817, 5.574], [8.215, 7.713, 11.364], [4.979, 9.311, 12.013], [4.34, 0.167, 11.47], [5.406, 7.873, 12.656], [1.43, 6.865, 7.287], [6.555, 1.94, 11.681], [1.761, 5.754, 6.136], [9.627, 3.632, 10.792], [0.545, 3.99, 10.109], [8.563, 4.352, 5.303], [4.164, 6.799, 12.34], [5.712, 1.647, 7.687], [4.234, 7.699, 9.883], [5.797, 2.002, 6.116], [8.771, 9.176, 11.891], [2.737, 7.598, 7.917], [9.898, 2.016, 5.608], [7.935, 3.406, 21.939], [9.409, 10.405, 23.323], [8.779, 4.277, 14.844], [9.411, 3.405, 23.323], [1.572, 8.654, 22.22], [6.764, 8.392, 20.124], [0.205, 5.153, 23.691], [2.685, 6.904, 21.936], [8.764, 3.694, 17.822], [5.406, 6.906, 21.742], [8.264, 1.656, 23.752], [3.012, 5.155, 23.75], [7.933, 6.908, 21.939], [0.759, 6.76, 17.765], [1.876, 10.1, 16.417], [9.714, 7.337, 16.401], [0.204, 8.655, 23.694], [3.141, 2.643, 14.509], [5.405, 10.405, 21.742], [3.035, 10.396, 19.681], [3.498, 6.344, 18.946], [4.974, 7.327, 19.723], [0.158, 3.404, 21.735], [5.453, 1.654, 23.698], [2.687, 3.405, 21.935], [8.264, 8.657, 23.752], [4.159, 3.404, 23.326], [2.923, 1.303, 16.729], [6.822, 1.656, 22.227], [3.011, 1.656, 23.749], [1.449, 1.232, 20.081], [2.918, 5.724, 15.986], [6.824, 5.156, 22.225], [9.101, 7.463, 14.395], [5.114, 3.148, 19.494], [7.597, 8.586, 18.358], [0.156, 10.404, 21.736], [9.393, 5.348, 19.786], [0.156, 6.905, 21.737], [8.265, 5.158, 23.751], [9.894, 5.747, 13.584], [6.82, 8.656, 22.229], [1.574, 5.153, 22.22], [8.22, 10.496, 18.519], [0.357, 7.04, 19.662], [10.255, 10.431, 19.588], [7.148, 1.56, 14.984], [4.156, 10.404, 23.326], [6.114, 2.645, 17.719], [1.418, 5.111, 20.024], [9.51, 1.893, 19.65], [7.826, 1.892, 18.487], [1.573, 1.655, 22.219], [9.409, 6.905, 23.323], [5.66, 7.967, 17.804], [5.453, 5.154, 23.696], [1.536, 0.412, 14.502], [4.156, 6.904, 23.326], [5.408, 3.404, 21.741], [2.472, 5.173, 17.796], [0.091, 5.679, 15.591], [4.173, 1.475, 19.651], [3.011, 8.655, 23.748], [3.975, 8.798, 20.331], [0.204, 1.656, 23.691], [6.793, 2.034, 20.09], [8.185, 6.646, 17.629], [0.842, 3.807, 17.711], [-0.015, 3.677, 19.56], [2.684, 10.405, 21.936], [7.933, 10.406, 21.939], [5.452, 8.655, 23.701], [2.184, 7.057, 15.078], [9.717, 4.127, 12.339], [7.051, 3.206, 12.484], [1.313, 8.842, 20.09], [5.464, 10.373, 16.128], [4.541, 8.856, 16.674], [7.896, 5.207, 18.702], [3.187, 8.577, 15.446], [8.669, 2.452, 13.785], [0.057, 9.043, 13.5], [8.278, 8.912, 16.404], [5.793, 8.176, 14.183], [0.544, 10.42, 17.803], [4.567, 2.21, 16.128], [0.676, 8.533, 15.64], [9.435, 8.402, 19.272], [10.158, 3.978, 16.256], [6.37, 5.09, 19.727], [3.839, 3.726, 17.978], [9.261, 10.531, 14.172], [1.167, 6.877, 13.529], [7.163, 9.858, 14.812]]}, "run_times": ["melt and quench of 2 cells with the learned potential PET-MAD, 64 runs (166 atoms): 2,570 to 5,156 s each on 4 vCPUs (AMD EPYC, Intel Xeon).", "r²SCAN relaxation, 128 runs (166 atoms): 388 to 4,850 s each on 16 vCPUs (AMD EPYC, Intel Xeon).", "HSE06 single point, 4 runs (166 atoms): 879 to 1,239 s each on 16 vCPUs (AMD EPYC, Intel Xeon)."]}